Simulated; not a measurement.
{"material": "amorphous SiO₂/largely crystalline HfO₂ with an oxide layer of 75% Mo and 25% Tc", "family": "dipole layers between amorphous silica and largely crystalline hafnia", "design": {"dopant": "Tc", "codopant": "Mo", "share": 75}, "added_cations_1e14_per_cm2": {"Mo": 5.44, "Tc": 1.81}, "method": "Learned potentials made this structure. NEP89 quenched the two films, and PET-MAD relaxed them, and then, with every mass set to 25 u, melted the middle of the stack at 5000 K, held it at 3200 K for 4.5 ps, cooled it to 1400 K in 9 ps and then to 100 K, and relaxed it. r²SCAN at 500 eV (PAW, Γ point, dipole correction) then relaxed it for up to 12 steps, towards 0.12 eV/Å. Atoms tagged 0 stayed where the potentials put them, and those tagged 2 moved as one body. The undoped stacks' and crystalline oxides' values were calculated beforehand in the DFT code, with the same PAW files. A threshold shift is the vacuum step of a blank, which is the same stack with a layer of HfO₂, less this stack's. In trials with Tc alone, no chain of bonds joined the silica to the hafnia in 8 of 11 cells. The shift of such a cell is that of two separate faces with the oxide between them, and not of a bonded gate stack.", "check_against_measurements": "This method missed its check: for six elements, differences between mean shifts were 0.32 V off, where 0.25 was allowed and predicting no change gives 0.44. That supports a large change's direction, and not its size. The other quantities are unchecked. No measured shift was compared for Mo. No measured shift was compared for Tc.", "limits": "There is no silicon channel, gate metal or fixed charge, and the layer was put at the interface by hand. The potentials have no explicit long-range electrostatics. PET-MAD's energies favour large dipoles more than r²SCAN's do, so it probably exaggerates differences between layers. The slab's free faces can set its gap. The melt's height is fixed by an assumed volume for each oxide, which the added thickness mostly repeats.", "note": "This is one small glass. Its step scatters from glass to glass by 0.6 to 1.2 V, depending on the layer, so only the mean of many is a prediction. A state's shares are as the DFT code divides it among the atoms, and another division would give other shares.", "zero_of_the_shifts": "The blank only adds HfO₂ to HfO₂, which should shift nothing, yet its vacuum step lies 0.26 ± 0.05 V from that of the stack with no layer, for an unknown cause. So the zero of these shifts is unsure by about that much, and those from the blank were mostly more negative than the measured ones.", "left_out_of_the_mean_because": "the gap was under 0.2 eV", "r2SCAN": {"vacuum_step_hafnia_less_silica_eV": -3.365, "slab_gap_eV": 0.02, "highest_filled_state_shares": {"O": 0.96, "Si": 0.04, "Hf": 0.0, "Mo": 0.0, "Tc": 0.0}, "lowest_empty_state_shares": {"O": 0.44, "Si": 0.0, "Hf": 0.05, "Mo": 0.08, "Tc": 0.43}, "threshold_shift_V": 2.31, "largest_force_left_eV_per_angstrom": 0.077, "dopants": {"Mo": {"effective_coordination_number": 4.1, "oxygen_bond_angstrom": 1.8, "share_of_its_oxygens_on_Si": 0.0, "share_of_its_oxygens_on_Hf": 0.81}, "Tc": {"effective_coordination_number": 3.96, "oxygen_bond_angstrom": 1.737, "share_of_its_oxygens_on_Si": 0.0, "share_of_its_oxygens_on_Hf": 0.75}}, "Si_O_Si_bridges": 47, "oxygens_on_one_Si": 2, "O_O_bonds": 0}, "structure_from_the_learned_potentials": {"cell_angstrom": [10.5, 10.5, 31.0], "elements": "O Si O O O Si Si Si Si O O Si O O Si O O Si O O O Si O O O O O Si Si Si O O O O O Si O Si O Si O O O Si Si O O O Si Si O O Si O Si O O O O O O Si O O Si O O O O O O Si Hf O O Hf O Hf O Hf O O Hf O Hf O O O O O Hf Hf Hf O O Hf O O O Hf O Hf O Hf O O O O Hf Hf Hf Hf O Hf O O O Hf O O O O O Hf O Hf O O O O Hf O O O O Hf O O O O O Hf O O Mo Tc O O O O O O O O O O O O Mo O Mo O Mo Mo O O O O O O O O Tc O O O Mo", "tags": "000101101000011110101101111000110100010111000001100111101000011001010111222211211122221111112221221122221111221112222112212122111112211121222211111111111111111111111111111111111", "positions_angstrom": [[9.705, 2.914, 5.182], [5.353, 4.503, 6.593], [2.316, 9.972, 5.707], [6.096, 3.679, 10.497], [0.91, 6.389, 7.522], [9.161, 6.245, 11.738], [5.158, 10.408, 11.594], [0.956, 6.766, 5.923], [1.61, 6.8, 12.744], [6.154, 0.969, 7.788], [7.594, 1.298, 5.62], [10.492, 2.656, 8.332], [0.578, 3.699, 7.237], [7.592, 8.63, 10.168], [4.865, 2.651, 10.784], [1.553, 7.233, 9.916], [2.11, 9.979, 10.126], [9.18, 1.547, 5.959], [5.264, 10.08, 9.996], [6.654, 5.392, 6.213], [1.014, 3.696, 11.586], [2.176, 9.731, 11.746], [1.204, 1.643, 8.71], [0.894, 0.09, 12.308], [8.034, 7.294, 12.376], [5.466, 1.505, 11.773], [9.025, 4.607, 11.894], [7.882, 5.614, 7.219], [3.874, 9.891, 6.243], [2.011, 6.292, 8.708], [0.047, 6.653, 12.397], [6.42, 6.259, 9.865], [5.508, 2.968, 6.076], [2.566, 5.728, 12.013], [10.183, 0.298, 5.609], [0.75, 9.684, 6.172], [4.953, 0.424, 5.541], [7.739, 7.174, 9.489], [9.308, 1.839, 7.557], [2.353, 4.448, 11.049], [10.085, 0.105, 10.031], [3.6, 3.462, 11.346], [0.666, 5.363, 5.1], [6.073, 1.426, 6.223], [3.725, 6.947, 6.406], [9.153, 5.271, 6.374], [5.13, 4.514, 8.214], [2.249, 4.82, 9.456], [9.956, 3.407, 11.264], [10.303, 4.247, 5.916], [4.221, 5.457, 5.948], [9.852, 3.33, 9.648], [0.961, 0.072, 9.144], [8.806, 9.894, 12.207], [6.311, 4.73, 9.31], [3.804, 10.355, 7.807], [9.543, 1.958, 11.9], [2.442, 7.147, 5.47], [4.506, 8.368, 6.168], [0.769, 9.697, 7.805], [0.193, 8.203, 5.706], [7.669, 8.802, 11.798], [6.245, 9.421, 12.315], [7.91, 7.113, 7.869], [4.909, 0.551, 8.757], [3.398, 5.007, 19.678], [7.689, 4.542, 8.44], [4.366, 1.927, 9.417], [3.37, 6.848, 8.002], [3.663, 10.219, 12.17], [9.068, 6.502, 10.14], [9.944, 0.394, 11.625], [1.001, 6.58, 25.461], [0.993, 2.578, 23.893], [1.001, 5.104, 24.077], [4.499, 1.326, 25.474], [7.559, 8.4, 19.791], [8.168, 10.0, 18.414], [2.751, 5.43, 25.893], [1.024, 2.928, 21.703], [2.06, 1.16, 21.806], [6.382, 4.106, 22.263], [6.249, 3.99, 24.367], [6.251, 0.178, 25.9], [0.998, 1.323, 25.473], [7.997, 10.357, 24.079], [4.63, 10.299, 20.919], [5.199, 6.422, 21.34], [1.105, 7.874, 20.758], [3.071, 9.726, 17.243], [4.386, 9.875, 18.867], [4.44, 8.292, 21.74], [8.0, 6.579, 25.464], [4.496, 7.827, 23.886], [0.999, 10.358, 24.072], [3.976, 1.195, 22.119], [2.748, 2.62, 25.848], [7.994, 2.58, 23.888], [4.638, 8.081, 19.641], [8.193, 7.954, 21.733], [6.252, 7.87, 25.841], [7.998, 1.328, 25.472], [4.5, 10.355, 24.085], [2.749, 3.988, 24.372], [8.961, 1.35, 18.172], [7.483, 0.032, 16.47], [1.279, 7.599, 17.255], [7.56, 6.027, 18.057], [6.249, 9.241, 24.369], [9.748, 9.244, 24.358], [5.931, 2.515, 19.044], [1.344, 5.7, 16.066], [6.863, 2.802, 17.231], [4.5, 6.574, 25.469], [2.743, 7.872, 25.839], [9.742, 2.624, 25.85], [7.995, 7.829, 23.879], [0.829, 10.122, 20.915], [7.781, 5.984, 20.934], [9.75, 5.435, 25.891], [4.498, 5.103, 24.078], [6.352, 8.801, 22.268], [9.75, 7.875, 25.829], [4.576, 4.52, 21.446], [4.496, 2.576, 23.888], [2.748, 9.241, 24.364], [2.853, 3.709, 22.288], [6.79, 1.916, 14.613], [9.102, 4.054, 19.581], [9.673, 9.311, 22.017], [10.371, 2.592, 18.824], [9.75, 0.18, 25.889], [6.25, 5.428, 25.892], [6.663, 7.105, 15.424], [4.691, 2.482, 20.815], [6.18, 6.59, 19.493], [2.745, 0.178, 25.892], [9.523, 3.776, 22.154], [7.999, 5.107, 24.076], [1.002, 7.829, 23.875], [6.246, 2.621, 25.843], [9.747, 3.992, 24.373], [7.417, 2.488, 20.557], [10.394, 1.511, 20.62], [2.736, 3.969, 18.423], [1.044, 6.601, 21.893], [6.177, 0.495, 18.831], [9.999, 6.689, 19.094], [8.778, 8.48, 17.228], [2.297, 9.981, 19.471], [10.349, 9.691, 19.078], [2.751, 9.288, 22.298], [5.628, 8.94, 17.322], [9.464, 1.939, 15.379], [1.112, 3.768, 15.25], [2.735, 6.513, 22.391], [0.903, 4.356, 17.962], [9.848, 6.658, 22.426], [0.829, 2.052, 15.605], [3.955, 7.548, 15.425], [7.691, 1.722, 16.004], [5.104, 6.307, 17.664], [9.115, 6.76, 17.659], [8.052, 4.082, 21.073], [1.672, 6.479, 14.356], [2.09, 8.294, 12.454], [1.273, 1.939, 17.366], [9.831, 5.854, 16.275], [5.999, 4.514, 19.717], [0.505, 10.17, 16.46], [1.895, 1.2, 14.644], [1.726, 2.953, 19.783], [5.332, 7.476, 16.373], [3.053, 4.925, 16.916], [0.95, 5.078, 21.081], [4.015, 2.667, 18.218], [1.348, 9.347, 17.696]]}, "structure_after_r2SCAN": {"cell_angstrom": [10.5, 10.5, 31.0], "elements": "O Si O O O Si Si Si Si O O Si O O Si O O Si O O O Si O O O O O Si Si Si O O O O O Si O Si O Si O O O Si Si O O O Si Si O O Si O Si O O O O O O Si O O Si O O O O O O Si Hf O O Hf O Hf O Hf O O Hf O Hf O O O O O Hf Hf Hf O O Hf O O O Hf O Hf O Hf O O O O Hf Hf Hf Hf O Hf O O O Hf O O O O O Hf O Hf O O O O Hf O O O O Hf O O O O O Hf O O Mo Tc O O O O O O O O O O O O Mo O Mo O Mo Mo O O O O O O O O Tc O O O Mo", "tags": "000101101000011110101101111000110100010111000001100111101000011001010111222211211122221111112221221122221111221112222112212122111112211121222211111111111111111111111111111111111", "positions_angstrom": [[9.705, 2.914, 5.182], [5.353, 4.503, 6.593], [2.316, 9.972, 5.707], [6.11, 3.695, 10.496], [0.91, 6.389, 7.522], [9.231, 6.263, 11.732], [5.224, 10.426, 11.581], [0.956, 6.766, 5.923], [1.709, 6.863, 12.597], [6.154, 0.969, 7.788], [7.594, 1.298, 5.62], [10.492, 2.656, 8.332], [0.578, 3.699, 7.237], [7.645, 8.636, 10.17], [4.901, 2.653, 10.782], [1.503, 7.197, 9.923], [2.165, 10.045, 10.092], [9.18, 1.547, 5.959], [5.298, 10.081, 9.991], [6.654, 5.392, 6.213], [1.054, 3.713, 11.587], [2.245, 9.826, 11.699], [1.204, 1.643, 8.71], [0.965, 0.162, 12.309], [8.123, 7.326, 12.379], [5.541, 1.519, 11.764], [9.077, 4.628, 11.904], [7.882, 5.614, 7.219], [3.874, 9.891, 6.243], [2.011, 6.292, 8.708], [0.126, 6.639, 12.416], [6.453, 6.264, 9.882], [5.508, 2.968, 6.076], [2.648, 5.748, 11.921], [10.183, 0.298, 5.609], [0.75, 9.684, 6.172], [4.953, 0.424, 5.541], [7.77, 7.176, 9.488], [9.308, 1.839, 7.557], [2.398, 4.433, 11.012], [10.122, 0.092, 10.045], [3.631, 3.446, 11.365], [0.666, 5.363, 5.1], [6.073, 1.426, 6.223], [3.725, 6.947, 6.406], [9.153, 5.271, 6.374], [5.13, 4.514, 8.214], [2.28, 4.812, 9.432], [9.992, 3.426, 11.26], [10.303, 4.247, 5.916], [4.221, 5.457, 5.948], [9.871, 3.343, 9.652], [0.978, 0.08, 9.127], [8.872, 9.914, 12.221], [6.314, 4.743, 9.303], [3.804, 10.355, 7.807], [9.592, 1.978, 11.904], [2.442, 7.147, 5.47], [4.506, 8.368, 6.168], [0.769, 9.697, 7.805], [0.193, 8.203, 5.706], [7.738, 8.824, 11.79], [6.311, 9.442, 12.309], [7.91, 7.113, 7.869], [4.909, 0.551, 8.757], [3.942, 5.28, 19.475], [7.689, 4.542, 8.44], [4.37, 1.917, 9.439], [3.37, 6.848, 8.002], [3.726, 10.281, 12.168], [9.11, 6.512, 10.139], [9.999, 0.419, 11.626], [1.528, 6.851, 25.244], [1.52, 2.848, 23.676], [1.528, 5.374, 23.86], [5.026, 1.597, 25.257], [8.069, 8.675, 19.569], [8.629, 10.285, 18.161], [3.277, 5.7, 25.676], [1.55, 3.214, 21.47], [2.604, 1.438, 21.613], [6.905, 4.39, 22.056], [6.775, 4.26, 24.15], [6.778, 0.448, 25.683], [1.524, 1.594, 25.256], [8.524, 10.627, 23.862], [5.123, 10.583, 20.716], [5.752, 6.712, 21.125], [1.632, 8.121, 20.519], [3.57, 9.982, 17.043], [4.886, 10.162, 18.648], [4.949, 8.559, 21.518], [8.526, 6.85, 25.247], [5.022, 8.097, 23.669], [1.526, 10.629, 23.855], [4.521, 1.52, 21.882], [3.274, 2.89, 25.631], [8.521, 2.85, 23.671], [5.169, 8.377, 19.424], [8.73, 8.221, 21.517], [6.778, 8.14, 25.624], [8.525, 1.598, 25.255], [5.027, 10.625, 23.868], [3.276, 4.258, 24.155], [9.467, 1.599, 17.992], [7.965, 0.365, 16.232], [1.769, 7.845, 17.084], [8.033, 6.29, 17.826], [6.776, 9.512, 24.152], [10.275, 9.514, 24.141], [6.476, 2.817, 18.82], [1.818, 5.956, 15.947], [7.413, 3.118, 17.017], [5.026, 6.844, 25.252], [3.27, 8.143, 25.622], [10.268, 2.894, 25.633], [8.522, 8.1, 23.662], [1.409, 10.361, 20.731], [8.297, 6.278, 20.715], [10.277, 5.705, 25.674], [5.025, 5.374, 23.861], [6.869, 9.078, 22.056], [10.276, 8.145, 25.612], [5.102, 4.825, 21.229], [5.022, 2.846, 23.671], [3.274, 9.511, 24.147], [3.402, 3.96, 22.078], [7.288, 2.256, 14.377], [9.632, 4.313, 19.359], [10.206, 9.574, 21.827], [10.899, 2.835, 18.609], [10.277, 0.45, 25.672], [6.776, 5.698, 25.675], [7.145, 7.368, 15.221], [5.236, 2.784, 20.584], [6.712, 6.886, 19.282], [3.271, 0.448, 25.675], [10.029, 4.03, 21.953], [8.525, 5.377, 23.859], [1.528, 8.099, 23.658], [6.773, 2.891, 25.626], [10.274, 4.262, 24.156], [7.94, 2.76, 20.337], [10.947, 1.781, 20.41], [3.284, 4.231, 18.22], [1.576, 6.855, 21.689], [6.678, 0.78, 18.624], [10.46, 6.96, 18.89], [9.264, 8.767, 17.0], [2.825, 10.261, 19.268], [10.908, 9.959, 18.861], [3.24, 9.539, 22.083], [6.128, 9.24, 17.084], [9.973, 2.261, 15.178], [1.677, 4.007, 15.075], [3.308, 6.784, 22.122], [1.436, 4.598, 17.768], [10.359, 6.927, 22.189], [1.355, 2.302, 15.368], [4.433, 7.813, 15.196], [8.197, 2.049, 15.755], [5.583, 6.631, 17.458], [9.586, 7.042, 17.452], [8.576, 4.358, 20.842], [1.962, 6.673, 14.219], [2.148, 8.356, 12.299], [1.749, 2.156, 17.138], [10.299, 6.064, 16.127], [6.549, 4.801, 19.513], [1.014, 10.385, 16.218], [2.43, 1.457, 14.414], [2.274, 3.199, 19.559], [5.809, 7.768, 16.146], [3.585, 5.206, 16.738], [1.469, 5.317, 20.858], [4.553, 2.925, 18.007], [1.836, 9.605, 17.49]]}, "run_times": ["melt and quench of 2 cells with the learned potential PET-MAD, 64 runs (177 atoms): 2,484 to 8,202 s each on 4 vCPUs (AMD EPYC, Intel Xeon).", "r²SCAN relaxation, 128 runs (177 atoms): 149 to 1,150 s each on 16 vCPUs (AMD EPYC, Intel Xeon).", "HSE06 single point, 4 runs (177 atoms): 838 to 1,922 s each on 16 vCPUs (AMD EPYC, Intel Xeon)."]}